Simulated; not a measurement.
{"formula": "GaTi3N2", "space_group": "P6_3/mmc", "property": "dilute substitutional solute", "of": {"solute": "Se"}, "method": {"name": "r²SCAN supercell, relaxed in a fixed cell and corrected for its strain", "program": "dft", "known_error": "In pure non-magnetic metals, plain r²SCAN missed 22 measured heats of solution by 0.13 eV on average and up to 0.5, 32 changes of volume by 0.6 Å³ and up to 3.8, with transition metals' the worst, and 18 bindings with a vacancy by 0.07 eV and up to 0.2, and all three heats at saturation were 0.3 to 0.7 eV too high; no compound was checked."}, "notes": ["One atom of Se took the place of one of Ga or N or Ti in a supercell of 108 atoms that repeats every 9.0 Å, and the atoms were relaxed in the fixed cell. Each of four unlike sites was calculated.", "An element's sites are numbered in the order in which the structure lists them."], "values": {"replaces": "Ga", "heat_of_solution_from_its_element_eV": -0.81, "chemical_potential_of_the_replaced_atom_for_that_heat_from_its_element_eV": -0.75, "heat_of_solution_at_saturation_eV": 1.16, "change_of_volume_Å3_per_solute_atom": -2.2}, "structure": {"cell": {"a": 2.998, "c": 18.118}, "sites": [["Ga", "2b", 0, 0, 0.25], ["Ti", "2a", 0, 0, 0], ["Ti", "4f", "1/3", "2/3", 0.1308], ["N", "4f", "1/3", "2/3", 0.5687]], "relaxed_in": "r²SCAN", "starting_structure": "a calculated one from the Open Quantum Materials Database"}, "ground_state": {"method": "r²SCAN", "program": "dft", "energy_above_hull_meV_per_atom": 21, "magnetic_order": "none"}, "notes_on_the_results": {"notes": ["Its heat of solution on Ga is −0.81 eV, counted from trigonal Se (space group P3_121), so dissolving it gives off heat. By these energies the host lies above a mixture of other phases, and so can't grow in equilibrium. The conditions that those would set stand in for its growth, and of them the one that favours the solute most is taken, with a chemical potential, counted from the element at 0 K, of −0.75 eV for Ga, in equilibrium with solid Ti₂GaN from the Materials Project, solid GaTi₄N₃ (structure by analogy) and solid Ti₆N₅ from Alexandria. The heat would be 1.56 eV on N, 2.28 eV on Ti2 and 8.09 eV on Ti1, in the growth that favours each. So those differences needn't be site preferences. The Se prefers the site of Ga to that of N by 2.37 eV where the host is grown poorest in Ga or N or Ti. At saturation the heat on Ga is 1.16 eV, with chemical potentials, counted from the elements at 0 K, of −1.88 eV for Se and −0.66 eV for Ga, in equilibrium with solid Ti₂GaN from the Materials Project, solid GaTi₄N₃ (structure by analogy) and solid TiSe (structure by analogy). That heat depends on how stable solid GaTi₄N₃ and solid TiSe really are, for which only a predicted structure was used. The higher the heat at saturation, the less dissolves. The host lies 21 meV per atom above its competing phases of other formulas, and is taken as level with them for the chemical potentials, which is a convention: setting them by the host and some of those phases could move a heat by many times that much.", "With the Se on Ga, relaxing moves the nearest atoms: 6 Ti by 0.08 Å inwards; 6 Ga by 0.13 Å outwards. The Se stays on the site, and as nearest neighbours has 6 Ti at 2.69 Å and 6 Ga at 3.13 Å. By the cell's stress and the host's bulk modulus, each atom of Se would shrink the crystal by 2.2 Å³, or 19% of a mean atom's volume. This state has no moments, and no run started with one on the solute.", "On N the Se would change the volume by +15.2 Å³, and has 6 Ti at 2.31 to 2.41 Å. On Ti2 it would change the volume by +5.7 Å³, ends 1.11 Å off the site, and has 3 Ga at 2.49 Å and 3 N at 2.95 Å. On Ti1 it would change the volume by +11.7 Å³, ends 0.74 Å off the site, and has 2 N at 1.98 Å and 1 Ti at 2.32 Å.", "No site between the atoms was calculated. Each cell was relaxed again after the Se had been pushed 0.3 Å off its place, so that no symmetry could hold it. That lowered the cell's energy by 1.28 eV for the lone Se on Ti1, and the results above are for that form. A lower form may still have been missed. Zero-point motion and the entropy of vibrations are left out."]}, "run_times": {"this_property": ["Choice of a supercell: 2 s on 16 vCPUs (AMD EPYC).", "r²SCAN single point, 3 runs (12 atoms, 1,764 k-points): 14 to 35 s each on 4 vCPUs, summing to 65 s.", "r²SCAN single point, 10 runs (108 atoms): from 95 s (18 k-points, spin-polarised) to 25 min (196 k-points) on 16 vCPUs (Intel Xeon), summing to 60 min.", "r²SCAN relaxation in a fixed cell, 13 runs (108 atoms, 18 k-points): from 66 s (6 steps) to 6.4 min (14 steps) on 16 vCPUs (Intel Xeon), summing to 38 min.", "Together these used 26 vCPU-hours.", "Its runs, timed or not, include those on the perfect crystal, but not any shared ones behind its elements' energies and its competing phases."]}}